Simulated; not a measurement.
{"formula": "LiGaZrCl6", "space_group": "P-31c", "property": "spin–orbit splittings at the band edges", "method": {"name": "r²SCAN with spin–orbit coupling", "program": "dft", "known_error": "In our tests on 11 semiconductors with no atom heavier than tellurium, r²SCAN's split-off energies were typically 5% under the measured ones (in Carrier and Wei, arXiv:cond-mat/0403409), while its gaps are usually too narrow, and its spin splittings have had only one test against measurement (Sakano et al., arXiv:1205.3005)."}, "notes": ["The bands, and so the gap, were made self-consistent with spin–orbit coupling, with no atom moved.", "The crystal has an inversion, which with time reversal keeps every level twofold, so no band's spins are split.", "The remaining notes are on the crystal's structure and ground state.", "The gap of a halide in r²SCAN+rVV10 is typically 25 to 35% too narrow, by our tests."], "values": {"r²SCAN_gap_without_the_coupling_eV": 2.32, "r²SCAN_gap_with_the_coupling_eV": 2.32, "valence_top_at": "Γ", "conduction_bottom_at": "M", "valence_spin_splitting_meV": 0, "valence_spin_splitting_coefficient_α_eV_Å": 0, "conduction_spin_splitting_meV": 0, "conduction_spin_splitting_coefficient_α_eV_Å": 0}, "structure": {"cell": {"a": 6.499, "c": 12.544}, "sites": [["Li", "2c", "1/3", "2/3", 0.25], ["Ga", "2b", 0, 0, 0], ["Zr", "2d", "2/3", "1/3", 0.25], ["Cl", "12i", 0.0076, 0.3723, 0.6361]], "relaxed_in": "r²SCAN+rVV10", "starting_structure": "a calculated one from the Alexandria database"}, "ground_state": {"method": "r²SCAN+rVV10", "program": "dft", "energy_above_hull_meV_per_atom": 36, "magnetic_order": "none"}, "notes_on_the_results": {"notes": ["Without the coupling, neither edge is a threefold level that lies clear of the other bands, so no split-off energy is given."]}, "run_times": {"this_property": ["r²SCAN single point, 2 runs (18 atoms): 15 s (32 k-points) and 19 s (108 k-points) on 4 vCPUs (Intel Xeon).", "r²SCAN single point with band energies (18 atoms, 32 k-points, bands at 30 k-points): 7 s on 16 vCPUs (Intel Xeon).", "r²SCAN single point with band energies (18 atoms, 32 k-points, bands at 16 k-points): 23 s on 4 vCPUs (Intel Xeon).", "r²SCAN+SOC single point with band energies (18 atoms, 32 k-points, with a search for the band edges over many further k-points): 29 s on 16 vCPUs (Intel Xeon).", "Together these used 13 vCPU-minutes."]}}